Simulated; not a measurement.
{"formula": "Ra2La3Cu2AmO10", "space_group": "Amm2", "property": "magnetic ordering temperature, exchange couplings and magnons", "method": {"name": "r²SCAN linear response, with a classical Monte Carlo", "program": "The DFT code and UppASD 6.0.2", "known_error": "On insulators it came within a fifth of the measured ordering temperature for 10 of 16 in our first test, but within a quarter for only 3 of 11 in a second, where it gave 0.5 to 5 times the measured one."}, "notes": ["These values belong to the calculated collinear order, which may well not be the real one, and another order would have others.", "The spins are turned slightly, with all the electrons free to relax, and the energy is mapped on E = −Σ J e·e over pairs of unit vectors, so a positive J favours parallel spins.", "The response is on a k-mesh of 108 points, with 192 empty bands and a smearing of 0.05 eV.", "The response leaves out the U with which the crystal was relaxed.", "The Curie–Weiss temperature is much rougher than an ordering temperature, and can have the wrong sign where couplings compete.", "On Cu, r²SCAN's magnons are probably too high, as Sr₂CuO₂Cl₂'s are by over half.", "An element's sites are numbered as they come in the structure.", "The remaining notes are on the crystal's structure and ground state.", "Nearly all the compounds of Am and Ra from which the hull is built are copies of like elements' compounds, so a missing competing phase is likelier than usual.", "A partly filled 5f shell has several states in r²SCAN, and a calculation can end in one that is up to 0.1 eV per atom above the lowest, with another gap and another ranking of the magnetic orders. In our tests against measurement, r²SCAN bound trivalent americium too weakly, by about 0.8 eV for each Am atom, and tetravalent by 0.4. So it can make americium divalent where it really isn't.", "The ground state's moments on americium are the spins alone, without the orbital moments that spin–orbit coupling brings. In trivalent americium, the usual kind, the orbital moment cancels the spin, so americium may really have no moment.", "r²SCAN puts the filled 5f levels of americium too high and the empty ones too low, so the real gap may be much wider than r²SCAN's, as it was by 1.5 to 2 eV in our tests of three dioxides.", "The ground state's two gaps alone don't show whether spin–orbit coupling has inverted the bands.", "With spin–orbit coupling a gap in r²SCAN+U is usually too narrow, unless the bands are inverted, so it needn't be nearer the real one than the gap without.", "r²SCAN+U can choose the wrong magnetic order, or give one to a crystal that really has none."], "caution": "The crystal's structure or ground state is in some doubt; see the notes after the results.", "values": {"curie_temperature_K": null}, "structure": {"cell": {"a": 5.902, "b": 9.721, "c": 9.631}, "sites": [["Ra", "4d", 0, 0.2494, 0], ["La", "2b", 0.5, 0, 0.422], ["La", "4e", 0.5, 0.1745, 0.7494], ["Cu", "2a", 0, 0, 0.2444], ["Cu", "2a", 0, 0, 0.7529], ["Am", "2b", 0.5, 0, 0.0758], ["O", "4c", 0.2404, 0, 0.613], ["O", "4c", 0.2419, 0, 0.8929], ["O", "4e", 0.5, 0.2497, 0.9968], ["O", "8f", 0.2423, 0.136, 0.2433]], "relaxed_in": "r²SCAN+U (U = 3 eV on Cu)", "starting_structure": "a guess, made by putting other elements into another crystal's structure, with its cell estimated from like compounds, by learned potentials and a fit to DFT's volumes"}, "ground_state": {"method": "r²SCAN+U", "program": "dft", "energy_above_hull_meV_per_atom": 54, "magnetic_order": "ferrimagnetic", "kind_of_order_is_decided_in_this_method": false}, "notes_on_the_results": {"notes": ["Because of the f moments of Am, none of the figures below is given as a value.", "In this calculation it is an insulator, with a gap of 0.50 eV. That is judged on a k-mesh, between whose points so narrow a gap may close. Its spins are Cu1 0.99, Cu2 0.89 and Am 5.88 μB, with what they induce around them. The moments on O2 (0.11 μB) and O4 (0.10 μB) count as induced, and not as spins. Spin–orbit coupling is left out, and the functional describes the f moments of Am badly, so what follows may be far from the truth.", "The chief couplings in meV, each with the first atom's number of such neighbours and how their spins lie: Cu1–Am −1.2 (2 at 3.37 Å, opposed); Cu2–Am −15.6 (2 at 4.29 Å, opposed); Am–Am +0.5 (2 at 5.90 Å, parallel); Cu1–Cu2 +0.14 (4 at 7.65 Å, parallel).", "All of one atom's couplings add up to: Cu1 +4.23, Cu2 +32.4, Am +36.2 meV. In such a sum each counts as positive where it favours this order. The model fades them out between 7 and 14 Å, and each sum is of the faded ones, though the chief couplings are given whole. In the model, parallel spins lie 23 meV per spin above this order, with the structure held.", "In the model this order is stable against every small turn, so no spiral, canting or other order lies lower.", "In a classical Monte Carlo (UppASD) it orders at 33 K, against 126 K in mean field. The Curie–Weiss temperature is −32 K for these classical spins. In a ferrimagnet the Curie–Weiss temperature describes only the susceptibility far above the transition, and says little about the transition itself.", "Magnons, by UppASD's linear spin-wave theory without anisotropy: their band is 73 meV wide, and the stiffness D of ħω = Dq² is 41 meV Å², the geometric mean of three principal values that run from 9.9 to 180. That is an exchange stiffness A of 0.24 pJ/m.", "With the same couplings, quantum spins that all had one S would have mean-field and Curie–Weiss temperatures (S + 1)/S times as large as these classical ones. But the model's moments differ in size, and if the real spins do too, no such factor holds.", "The remaining notes are on the crystal's structure and ground state.", "The lowest calculated mixture of competing phases rests on the fitted energy of Cu, with which that metal's compounds are usually off by 0.1 eV for each of its atoms, and seldom by over 0.3. Alloys and other metal-rich compounds of Cu are left out in r²SCAN+U, and one of them might lower the mixture.", "The magnetic order is undecided, since the lowest states are too close to rank with confidence.", "The gap depends on the order: in r²SCAN+U and on the same k-points, another state, with opposed spins and no net moment, has a gap that is 0.08 eV wider."]}, "run_times": {"this_property": ["r²SCAN single point (18 atoms, 48 k-points, spin-polarised, light settings): 1.8 min on 4 vCPUs (Intel Xeon).", "r²SCAN single point with exchange couplings (18 atoms, 108 k-points, spin-polarised): 28 min on 16 vCPUs (Intel Xeon).", "UppASD, classical Heisenberg Monte Carlo temperature scan with the model's ground state and spin waves (3 spins and 184 couplings per cell, supercells of some thousands of spins): 23 s on 16 vCPUs (AMD EPYC).", "Together these used 7.6 vCPU-hours."]}}